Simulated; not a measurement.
{"subject": "A step of wet etching: the Zn–O bond of Zn(OH)(H₂O)₂–OGa(OH)₂(H₂O), attacked in water by H₃O⁺ (hydrolysis), with 3 further water molecules", "context": "The cluster is a free molecule that stands for one site of an oxide of In, Ga, Zn or Sn, such as IGZO or ITO, with no lattice to hold it. A metal starts with at most four neighbours here, fewer than it has in many solids, and so may react far more easily than its film. Its levels include its uptake of water, which is taken to be fast, so they aren't like for like with a nonmetal's. It can take up only the case's own few waters, which it shares with any second metal, so it may still have too few. The etchant is met in acid baths. Clusters and etchants are crossed systematically, so this needn't be a workable etch, and one step's rate isn't a film's etch rate.", "cluster_smiles": "[OH][Ga]([OH])(<-[OH2])[O:2][Zn:1]([OH])(<-[OH2])<-[OH2]", "etchant_smiles": "[OH3+:3]", "numbered_atoms": "1 is the centre, 2 leaves it, and 3 or an atom like it attacks. Protons on N, O, S and halogens are free to move, so the names are of the starting forms.", "total_charge": 1, "method": {"search": "A learned potential (OrbMol-v2), with a correction for the solvent that we fitted to DFT, searched at random for the complexes, intermediates and saddles, with protons passing directly or by way of the other molecules. It kept only paths on which the named etchant breaks the named bond, though a water may bind the centre too, and which leave the cluster's other bonds whole. So an attack by another of the molecules, on another bond or on a capping group may be faster. It also left out structures with a further bridge to a metal, which can be much lower. Most of that search ran on a quicker network that we taught to copy the potential, which then refined the lowest. A second search tried more of the waters on each metal, and other ways of sharing them and their protons, at the minima and saddles of the likelier paths, and a third did so again at those that then seemed to decide the barrier. DFT converged those that seemed clearly lower, and ωB97M-V chose among them. B3LYP-D4 binds each of a metal's ligands about 10 kJ/mol more weakly than ωB97M-V. That, and its liking for H₃O⁺, were then allowed for in choosing those forms, the paths and the side wells. All structures are closed shells, so no path by way of radicals, or of the solid's own electrons and holes, was searched.", "structures_and_vibrations": "B3LYP-D4 in PySCF, in a C-PCM continuum of water with SMD's radii (but at least 2 Å for metals), then converged the lowest candidates, followed each saddle downhill to both its ends by relaxations in short steps, and gave the vibrations, by differences of its forces. Its basis is def2-SVP on H to F, and def2-TZVP on heavier atoms without the main groups' f functions, with diffuse functions on N, chalcogens and halogens. Every structure, vibration and energy here is from DFT or beyond. ", "energies": "Final energies are single points by PySCF, in the def2-TZVPD basis with density fitting, in SMD's continuum of water at 25 °C, with SMD18's radii for Br and I and at least 2 Å for each metal. Elements past Kr have def2's scalar-relativistic core potentials, and there is no other relativity, no spin–orbit coupling and no counterpoise correction. The second continuum is C-PCM, with 1.2 times the van der Waals radii (1.32 Å for H, and at least 2.4 Å for metals) and no surface tensions. The values in a vacuum are on the same structures. There most ions with two or more negative charges don't bind their last electrons, which only the basis holds in. CCSD(T) is a composite estimate of its basis limit in a vacuum, with ωB97M-V's solvation energy added: Hartree–Fock in quadruple zeta, MP2's correlation extrapolated from triple and quadruple zeta (both by PySCF), and Psi4's DLPNO-CCSD(T) less its local MP2 in triple zeta, with its normal cut-offs, but for a tight one on pairs and looser ones on triples. The bases are jun-cc-pV(n+d)Z for H, B to F and Al to Cl, cc-pwCVnZ for the d block, and aug-cc-pwCVnZ less its highest diffuse shell for the heavier p block, with core potentials from Cu on. The d block's outer cores and the heavier p block's d shells are correlated, and other cores are frozen. On 14 small reactions of ours, the local approximation was 0.014 eV (0.6% of their mean size) from canonical CCSD(T) on average, and at most 0.04 eV (3%), and bound every complex a little too weakly.", "charges_and_bond_orders": "Charges, Wiberg's bond orders (both in intrinsic atomic orbitals) and frontier levels are ωB97M-V's in SMD. Atoms are numbered by their lines in that point's own structure, and angles are in degrees.", "free_energies": "A free energy adds to each method's energy the zero-point and thermal terms of a rigid rotor and harmonic oscillator, with Grimme's free-rotor entropy for soft modes, at 1 mol/L. Each state is the lowest arrangement that was found for it, with no symmetry number or entropy of conformers, so values are for one bond. Changes of conformer and of hydrogen bonds, the moves of protons away from an intermediate's centre or within the reactants' and products' complexes, and a metal's uptake of water are all taken to be fast.", "barriers_and_rates": "The barrier is the largest rise in free energy along the path, from the separate reactants, their complex, or any intermediate that is reached before that rise's top. B3LYP-D4, with estimated thermal terms, judges which minima off the path are so reached. But where such a minimum seemed deep enough to raise the barrier, and its way in lay within about 30 kJ/mol of that top, ωB97M-V at 25 °C settles it for all methods. Every method's barrier is along the path that is lowest by ωB97M-V, which needn't be its own lowest. Rates are Eyring's, with no tunnelling or recrossing. The continuum is that of pure water at 25 °C at every temperature, which is a rough stand-in for a hot or concentrated bath, and its own entropy is counted in the energy. Bringing molecules together costs a gas's entropy here, so a barrier from the separate reactants probably grows too fast with temperature, by roughly 15 kJ/mol in 100 K, and these rates give no reliable activation energy."}, "known_errors": "These calculations missed their check against measurements, in every method. On 31 measured rates of molecules in water, ωB97M-V's barriers are 13 kJ/mol (17%) off on average, which is over a hundredfold in rate. It orders 49 of 53 clearly different pairs of molecules' rates rightly, but its differences are about as far off as the measured ones are large. Against 19 etch rates of Si, Ge and their compounds, each taken as one site's barrier, it's 27 kJ/mol (30%) off, and orders only 16 of 21 clear pairs rightly, so it doesn't predict selectivities. Its 22 activation energies are 30 kJ/mol (51%) too low on average. No molecule tested an oxidation, fluoride's attack on Si, or any bond of Si or Ge but Si–O, and nothing tested HfO₂, ZrO₂, a low-k film or any III–V compound but AlN. For metals, ωB97M-V's barriers are 15 kJ/mol (29%) too low on average for eight exchanges on dissolved Al and Ga. Against nine etch rates of metals' oxides they are 44 (54%) too low, and order only 8 of 14 clear pairs rightly. Water's own path also runs in such a bath, so a barrier above water's doesn't mean that this etchant slows the step. In our own tests, three new searches in place of the one, with an earlier and less thorough way of following them up, moved 102 barriers by 4 kJ/mol (6%) on average, 13 of them by over 10, and by at most 26. Converging and vibrating the structures again in a triple-zeta basis on every atom moved 21 smaller cases' barriers by 1.2 kJ/mol (1.4%) on average, and by at most 4. The forces leave out the grid's response. Adding it, on a finer grid, moved 34 structures' free energies by 0.3 kJ/mol on average (0.4% of a typical barrier), and by at most 3.", "separate_reactants": {"about": "The zero of every level is the cluster alone at 1 mol/L, and the etchant together with its waters at 1 mol/L, each in the continuum. The cluster's form has OH(Ga) and OH(Ga)(Zn) in place of the named form's O(Ga)(Zn) and OH₂(Ga), since none was found that is clearly lower by ωB97M-V. Its metal has taken up no more water there, so the other levels include any that it then binds.", "cluster": {"centre": "Zn2", "centre's_charge": 1.56, "centre's_neighbours": [{"atoms": "Zn2–O5", "group": "OH(Ga), which leaves", "length_ang": 2.011, "bond_order": 0.14, "charge": -0.97, "hydrogen_bonds_accepted": 0}, {"atoms": "Zn2–O1", "group": "OH", "length_ang": 1.886, "bond_order": 0.29, "charge": -1.19, "hydrogen_bonds_accepted": 0, "angle_from_the_leaving_atom": 126}, {"atoms": "Zn2–O3", "group": "OH₂", "length_ang": 2.064, "bond_order": 0.13, "charge": -0.84, "hydrogen_bonds_accepted": 0, "angle_from_the_leaving_atom": 96}, {"atoms": "Zn2–O4", "group": "OH₂", "length_ang": 2.059, "bond_order": 0.12, "charge": -0.85, "hydrogen_bonds_accepted": 0, "angle_from_the_leaving_atom": 97}], "highest_filled_eV": -10.347, "lowest_empty_eV": 0.293}, "etchant_with_its_waters": {"molecules": "H₃O⁺ + 3 H₂O", "highest_filled_eV": -12.24, "imaginary_modes_counted_as_real_per_cm": ["30i"]}}, "mechanism": "hydrolysis, in which the metal's uptake of water isn't counted as a step of its own", "lowest_path_found": [{"point": "the reactants' complex", "molecules": "GaZnH₁₄O₉⁺ + 2 H₂O", "free_energy_at_25_C_kJ_per_mol": {"ωB97M-V": -57.6, "PBE0-D3(BJ)": -47.3, "r²SCAN-D4": -57.4, "LC-ωPBE-D3(BJ)": -46.0, "ωB97M-V in C-PCM": -68.3}, "energy_without_thermal_terms_by_ωB97M-V_kJ_per_mol": -134.3, "centre": "Zn6", "centre's_charge": 1.57, "centre's_neighbours": [{"atoms": "Zn6–O5", "group": "OH(Ga), which leaves", "length_ang": 2.126, "bond_order": 0.11, "charge": -0.91, "hydrogen_bonds_accepted": 1}, {"atoms": "Zn6–O7", "group": "OH₂", "length_ang": 2.159, "bond_order": 0.1, "charge": -0.8, "hydrogen_bonds_accepted": 0, "angle_from_the_leaving_atom": 178}, {"atoms": "Zn6–O8", "group": "OH₂", "length_ang": 2.15, "bond_order": 0.11, "charge": -0.82, "hydrogen_bonds_accepted": 0, "angle_from_the_leaving_atom": 97}, {"atoms": "Zn6–O9", "group": "OH₂", "length_ang": 2.118, "bond_order": 0.12, "charge": -0.83, "hydrogen_bonds_accepted": 0, "angle_from_the_leaving_atom": 87}, {"atoms": "Zn6–O10", "group": "OH₂", "length_ang": 2.132, "bond_order": 0.11, "charge": -0.83, "hydrogen_bonds_accepted": 0, "angle_from_the_leaving_atom": 89}, {"atoms": "Zn6–O13", "group": "OH₂", "length_ang": 2.138, "bond_order": 0.12, "charge": -0.82, "hydrogen_bonds_accepted": 0, "angle_from_the_leaving_atom": 93}]}, {"point": "saddle 1", "what": "Between the two ends of its descents, Zn6–O5 breaks.", "unstable_mode_per_cm": "55i", "that_mode_mostly_changes": ["O5–Zn6"], "free_energy_at_25_C_kJ_per_mol": {"ωB97M-V": -36.5, "PBE0-D3(BJ)": -34.3, "r²SCAN-D4": -40.8, "LC-ωPBE-D3(BJ)": -30.7, "ωB97M-V in C-PCM": -44.6}, "energy_without_thermal_terms_by_ωB97M-V_kJ_per_mol": -109.4, "centre": "Zn6", "centre's_charge": 1.57, "centre's_neighbours": [{"atoms": "Zn6–O5", "group": "OH(Ga), which leaves", "length_ang": 3.178, "bond_order": 0, "charge": -0.88, "hydrogen_bonds_accepted": 1}, {"atoms": "Zn6–O7", "group": "OH₂", "length_ang": 2.052, "bond_order": 0.14, "charge": -0.83, "hydrogen_bonds_accepted": 0, "angle_from_the_leaving_atom": 73}, {"atoms": "Zn6–O8", "group": "OH₂", "length_ang": 2.086, "bond_order": 0.13, "charge": -0.83, "hydrogen_bonds_accepted": 0, "angle_from_the_leaving_atom": 91}, {"atoms": "Zn6–O9", "group": "OH₂", "length_ang": 2.1, "bond_order": 0.13, "charge": -0.83, "hydrogen_bonds_accepted": 0, "angle_from_the_leaving_atom": 87}, {"atoms": "Zn6–O10", "group": "OH₂", "length_ang": 2.05, "bond_order": 0.14, "charge": -0.84, "hydrogen_bonds_accepted": 0, "angle_from_the_leaving_atom": 78}, {"atoms": "Zn6–O13", "group": "OH₂", "length_ang": 2.089, "bond_order": 0.11, "charge": -0.81, "hydrogen_bonds_accepted": 0, "angle_from_the_leaving_atom": 177}], "other_imaginary_modes_counted_as_real_per_cm": ["67i"]}, {"point": "the products' complex", "molecules": "ZnH₁₂O₆²⁺ + GaH₄O₄⁻ + H₂O", "free_energy_at_25_C_kJ_per_mol": {"ωB97M-V": -46.2, "PBE0-D3(BJ)": -35.4, "r²SCAN-D4": -46.4, "LC-ωPBE-D3(BJ)": -33.4, "ωB97M-V in C-PCM": -56.9}, "energy_without_thermal_terms_by_ωB97M-V_kJ_per_mol": -121.4, "centre": "Zn6", "centre's_charge": 1.57, "centre's_neighbours": [{"atoms": "Zn6–O5", "group": "OH(Ga), which leaves", "length_ang": 3.899, "bond_order": 0, "charge": -0.89, "hydrogen_bonds_accepted": 1}, {"atoms": "Zn6–O7", "group": "OH₂", "length_ang": 2.123, "bond_order": 0.12, "charge": -0.83, "hydrogen_bonds_accepted": 0}, {"atoms": "Zn6–O8", "group": "OH₂", "length_ang": 2.167, "bond_order": 0.11, "charge": -0.82, "hydrogen_bonds_accepted": 0}, {"atoms": "Zn6–O9", "group": "OH₂", "length_ang": 2.155, "bond_order": 0.1, "charge": -0.8, "hydrogen_bonds_accepted": 0}, {"atoms": "Zn6–O10", "group": "OH₂", "length_ang": 2.102, "bond_order": 0.13, "charge": -0.85, "hydrogen_bonds_accepted": 0}, {"atoms": "Zn6–O11", "group": "OH₂", "length_ang": 2.165, "bond_order": 0.1, "charge": -0.8, "hydrogen_bonds_accepted": 0}, {"atoms": "Zn6–O13", "group": "OH₂", "length_ang": 2.102, "bond_order": 0.12, "charge": -0.84, "hydrogen_bonds_accepted": 0}]}], "barrier": {"at_25_C_kJ_per_mol": {"ωB97M-V": 21.1, "PBE0-D3(BJ)": 13.0, "r²SCAN-D4": 16.6, "LC-ωPBE-D3(BJ)": 15.4, "ωB97M-V in C-PCM": 23.7}, "range_over_the_methods_kJ_per_mol": 10.7, "that_range_as_percent_of_ωB97M-V's_barrier": 51, "by_ωB97M-V_it_runs": "from the reactants' complex to saddle 1", "its_parts_by_ωB97M-V_kJ_per_mol": {"energy_in_a_vacuum": 43.8, "the_continuum": -18.9, "zero_point_energy": -4.5, "thermal_enthalpy": -1.9, "minus_T_times_entropy": 2.5}, "the_same_rise_by_the_structures'_B3LYP-D4_kJ_per_mol": 15.0}, "rates": [{"celsius": 25, "barrier_by_ωB97M-V_kJ_per_mol": 21.1, "log10_of_the_rate_per_second_with_1_mol_per_L_of_etchant": {"ωB97M-V": 9.1, "PBE0-D3(BJ)": 10.5, "r²SCAN-D4": 9.9, "LC-ωPBE-D3(BJ)": 10.1, "ωB97M-V in C-PCM": 8.6}}, {"celsius": 80, "barrier_by_ωB97M-V_kJ_per_mol": 22.0, "log10_of_the_rate_per_second_with_1_mol_per_L_of_etchant": {"ωB97M-V": 9.6, "PBE0-D3(BJ)": 10.8, "r²SCAN-D4": 10.3, "LC-ωPBE-D3(BJ)": 10.5, "ωB97M-V in C-PCM": 9.2}}, {"celsius": 160, "barrier_by_ωB97M-V_kJ_per_mol": 23.5, "log10_of_the_rate_per_second_with_1_mol_per_L_of_etchant": {"ωB97M-V": 10.1, "PBE0-D3(BJ)": 11.1, "r²SCAN-D4": 10.7, "LC-ωPBE-D3(BJ)": 10.8, "ωB97M-V in C-PCM": 9.8}}], "net_reaction": {"about": "That bond's reaction with the neutral reagent, between separate molecules in the continuum with no explicit water, each at 1 mol/L but for water, which is pure. The form of [OH][Zn](<-[OH2])(<-[OH2])[O][Ga]([OH])([OH])<-[OH2] that is used has OH(Ga) and OH(Ga)(Zn) in place of the named form's O(Ga)(Zn) and OH₂(Ga), since none was found that is clearly lower by ωB97M-V. Against eight measured equilibria, ωB97M-V's net reactions are 28 kJ/mol (109%) too favourable for the four in which HF replaces a borate's OH, and 6 (47%) off on average for the rest.", "smiles": "O + [OH][Zn](<-[OH2])(<-[OH2])[O][Ga]([OH])([OH])<-[OH2] >> [OH][Ga]([OH])([OH])<-[OH2] + [OH][Zn]([OH])(<-[OH2])<-[OH2]", "free_energy_at_25_C_kJ_per_mol": {"ωB97M-V": 63.7, "PBE0-D3(BJ)": 70.6, "r²SCAN-D4": 71.0, "LC-ωPBE-D3(BJ)": 67.1, "CCSD(T)": 59.6, "ωB97M-V in C-PCM": 85.1}, "energy_without_thermal_terms_by_ωB97M-V_kJ_per_mol": 104.7}, "starts_in_the_search": 12191, "series": ["Zn(OH)(H₂O)₂ bound to a metal through O, in which what changes is the group that leaves", "Zn(OH)(H₂O)₂–OGa(OH)₂(H₂O) with each etchant"], "structures_ang": {"the separate cluster": ["O -1.766 -0.683 -3.042", "Zn -0.853 -0.131 -1.487", "O -1.655 1.372 -0.321", "O 0.998 0.694 -1.856", "O -0.300 -1.306 0.049", "Ga 0.773 -0.483 1.394", "O -0.470 0.799 1.933", "O 1.454 -1.656 2.628", "O 2.139 0.405 0.481", "H -2.630 -1.054 -2.815", "H -1.282 1.260 0.613", "H -2.621 1.342 -0.241", "H 1.544 0.648 -1.005", "H 0.982 1.625 -2.127", "H -0.065 1.530 2.424", "H 0.753 -2.093 3.135", "H 0.032 -2.173 -0.229", "H 2.968 -0.097 0.465"], "the reactants' complex": ["O 1.013 3.051 2.180", "Ga 1.177 1.606 1.057", "O 2.331 0.243 1.580", "O 1.431 2.189 -0.704", "O -0.392 0.566 0.856", "Zn -0.388 -1.018 -0.563", "O -0.465 -2.641 -1.984", "O 1.083 -0.172 -1.883", "O -1.914 0.044 -1.579", "O 1.241 -1.904 0.488", "O -0.984 2.535 -1.904", "O -1.167 -0.992 2.961", "O -1.735 -2.200 0.603", "H 1.077 2.786 3.110", "H 3.266 0.443 1.428", "H 2.162 2.809 -0.839", "H -0.782 -0.330 2.335", "H -0.455 -2.361 -2.914", "H 1.338 0.739 -1.570", "H 1.903 -0.690 -1.873", "H -2.104 -0.316 -2.459", "H -1.621 0.989 -1.728", "H -1.245 -3.212 -1.897", "H 1.749 -1.165 0.943", "H 0.954 -2.502 1.195", "H -1.490 3.210 -1.429", "H -0.095 2.515 -1.463", "H -2.668 -2.062 0.372", "H -0.407 -1.381 3.421", "H -1.641 -1.902 1.545", "H -1.172 1.123 0.711"], "saddle 1": ["O 2.458 0.293 1.251", "Ga 1.325 1.745 0.931", "O 1.190 2.132 -0.905", "O 1.809 3.314 1.777", "O -0.310 0.997 1.398", "Zn -0.383 -1.317 -0.780", "O -1.978 -0.080 -1.153", "O 0.787 -0.176 -2.076", "O -1.523 -2.409 0.604", "O 1.283 -1.803 0.311", "O -1.367 2.443 -1.637", "O -1.078 -1.078 2.837", "O -0.519 -2.854 -2.188", "H 3.369 0.444 0.961", "H 1.873 2.730 -1.241", "H 2.020 3.166 2.711", "H -0.736 -0.265 2.360", "H -1.775 0.892 -1.317", "H 1.007 0.729 -1.693", "H 1.642 -0.599 -2.253", "H -2.477 -2.409 0.425", "H -1.409 -1.984 1.508", "H -2.642 -0.102 -0.446", "H 1.795 -1.003 0.678", "H 1.092 -2.372 1.073", "H -1.815 3.067 -1.045", "H -0.410 2.459 -1.364", "H -0.602 -2.569 -3.113", "H -0.323 -1.423 3.337", "H -1.240 -3.489 -2.043", "H -1.065 1.519 1.091"], "the products' complex": ["O -3.490 2.527 1.625", "Ga -2.180 1.348 1.069", "O -1.671 0.023 2.279", "O -0.558 2.223 0.675", "O -2.810 0.398 -0.412", "Zn 0.794 -1.048 -0.759", "O 0.321 0.907 -1.438", "O 2.801 -0.307 -0.409", "O 1.406 -3.096 -0.480", "O 0.593 -0.921 1.329", "O 1.302 -1.475 -2.820", "O 1.926 1.486 1.492", "O -1.219 -1.578 -1.051", "H -3.180 3.086 2.352", "H -2.386 -0.611 2.442", "H -0.010 1.477 -0.681", "H 1.039 1.876 1.272", "H -0.682 3.173 0.535", "H 3.193 0.065 -1.214", "H 2.709 0.451 0.216", "H 1.006 -3.732 -1.096", "H 1.193 -3.428 0.407", "H -0.406 0.891 -2.080", "H 1.162 -0.187 1.649", "H -0.318 -0.667 1.668", "H 2.098 -2.018 -2.937", "H 1.457 -0.678 -3.352", "H -1.851 -0.823 -0.816", "H 2.294 2.011 2.218", "H -1.500 -2.337 -0.519", "H -3.034 0.965 -1.165"]}, "run_times": ["search by a learned potential (OrbMol-v2) plus a model of solvation (31 atoms): 868 s on 32 vCPUs (AMD EPYC).", "convergence of saddles, with the descents to their ends, by B3LYP-D4 in C-PCM water, in PySCF (31 atoms): 1,190 s on 16 vCPUs (AMD EPYC).", "relaxation of the lowest candidates by B3LYP-D4 in C-PCM water, in PySCF, 3 runs (31 atoms): 391 to 550 s each on 16 vCPUs (AMD EPYC, Intel Xeon).", "search by a learned potential (OrbMol-v2) plus a model of solvation, 8 runs (11 to 31 atoms): 84 to 1,104 s each on 16 vCPUs (AMD EPYC, Intel Xeon).", "vibrations by B3LYP-D4 in C-PCM water, in PySCF, 4 runs (31 atoms): 1,062 to 1,216 s each on 32 vCPUs (AMD EPYC, Intel Xeon).", "def2-TZVPD single points in PySCF, in four functionals in SMD water, and in ωB97M-V also in C-PCM and a vacuum, 4 runs (31 atoms): 645 to 1,099 s each on 8 vCPUs (AMD EPYC, Intel Xeon).", "relaxation of the lowest candidates by B3LYP-D4 in C-PCM water, in PySCF (18 atoms): 276 s on 8 vCPUs (AMD EPYC).", "vibrations by B3LYP-D4 in C-PCM water, in PySCF (18 atoms): 367 s on 16 vCPUs (AMD EPYC).", "relaxation of the lowest candidates by B3LYP-D4 in C-PCM water, in PySCF, 4 runs (3 to 13 atoms): 17 to 191 s each on 4 vCPUs (AMD EPYC).", "vibrations by B3LYP-D4 in C-PCM water, in PySCF, 4 runs (3 to 13 atoms): 7 to 200 s each on 4 vCPUs (AMD EPYC, Intel Xeon).", "search by a learned potential (OrbMol-v2) plus a model of solvation, 2 runs (3 to 10 atoms): 10 to 220 s each on 4 vCPUs (AMD EPYC).", "def2-TZVPD single points in PySCF, in four functionals in SMD water, and in ωB97M-V also in C-PCM and a vacuum, 5 runs (3 to 18 atoms): 18 to 334 s each on 4 vCPUs (AMD EPYC)."]}